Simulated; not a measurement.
{"formula": "BiInSe", "space_group": "Pnma", "property": "effective masses", "method": {"name": "r²SCAN+rVV10 without spin–orbit coupling or phonons, as the bare bands' conductivity masses, averaged over each edge's carriers at 300 K", "program": "The DFT code and BoltzTraP2 26.3.1", "known_error": "In our tests on two lead chalcogenides, of whose gaps spin–orbit coupling takes much, masses without it were about four times the measured ones or more."}, "notes": ["A carrier's mass is the harmonic mean over directions.", "The distance to the next band is the least at one k-point, among the states within 0.1 eV of the edge.", "Coordinates of k are in the reciprocal axes of the conventional cell.", "The remaining notes are on the crystal's structure and ground state.", "The ground state's two gaps alone don't show whether spin–orbit coupling has inverted the bands.", "Without spin–orbit coupling, the gap in r²SCAN+rVV10 of a compound of Pb, Bi or Po can be far wider than the real one, as it is in PbTe and Bi₂Te₃.", "With spin–orbit coupling a gap in r²SCAN+rVV10 is usually too narrow, unless the bands are inverted, so it needn't be nearer the real one than the gap without."], "caution": "Some of these results are doubtful; see the notes after them.", "structure": {"cell": {"a": 17.148, "b": 4.23, "c": 5.072}, "sites": [["Bi", "4c", 0.0339, 0.25, 0.1787], ["In", "4c", 0.1736, 0.25, 0.8631], ["Se", "4c", 0.3196, 0.25, 0.0341]], "relaxed_in": "r²SCAN+rVV10", "starting_structure": "a guess, made by putting other elements into another crystal's structure, and relaxing or resizing it with learned potentials"}, "values": {"electron_mass_mₑ": 0.13, "electron_masses_by_direction_mₑ": {"along b": 0.11, "along c": 0.11, "along a": 0.19}, "electron_density_of_states_mass_mₑ": 0.19, "effective_density_of_conduction_states_at_300_K_per_cm3": 2.2e+18, "conduction_bottom_at": "near k = (0, 0, 0.21)", "distance_to_the_next_conduction_band_eV": 0.59, "hole_mass_mₑ": 0.6, "hole_masses_by_direction_mₑ": {"along a": 0.54, "along c": 0.63, "along b": 0.65}, "hole_density_of_states_mass_mₑ": 1.6, "effective_density_of_valence_states_at_300_K_per_cm3": 5.1e+19, "valence_top_at": "near k = (0.33, 0, 0.33)", "distance_to_the_next_valence_band_eV": 0.0}, "ground_state": {"method": "r²SCAN+rVV10", "program": "dft", "energy_above_hull_meV_per_atom": 0, "magnetic_order": "none"}, "notes_on_the_results": {"notes": ["Spin–orbit coupling, which is left out, takes much of HSE06's gap, so the real masses may be far from these, and even several times lighter.", "Spin–orbit coupling may invert these bands, which would make these masses false."]}, "run_times": {"this_property": ["r²SCAN+rVV10 single point with band energies, 6 runs (12 atoms, 60 k-points): from 10 s (bands at 36 k-points) to 26 s (bands at 320 k-points) on 16 vCPUs (AMD EPYC), summing to 2.1 min.", "r²SCAN+rVV10 single point with band energies (12 atoms, 60 k-points, bands at 2 k-points): 10 s on 4 vCPUs (AMD EPYC).", "BoltzTraP2, band interpolation and Boltzmann transport (12 atoms, 7 bands, 693 irreducible k-points): 14 s on 4 vCPUs (AMD EPYC).", "Together these used 35 vCPU-minutes."]}}